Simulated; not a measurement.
{"formula": "K2SnBr4", "space_group": "P2_12_12", "property": "band gap", "method": {"name": "HSE06, without phonons or spin–orbit coupling, but for the values that name the coupling", "program": "dft", "known_error": "In our tests on 31 oxides and halides of Zn, Cd, Ga, In, Ge, Sn or Sb, HSE06's gap was nearly always narrower than the measured one, by 0.55 eV on average."}, "notes": ["The change that spin–orbit coupling makes to the gap is from HSE06 made self-consistent with it.", "If this is a halide perovskite, its gap with the coupling is far too narrow: in our tests by 0.5 eV with germanium, and in static cubic cells by 1.1 to 2.1 with tin and 1.5 with lead.", "Coordinates of k are in the reciprocal axes of the conventional cell."], "structure": {"cell": {"a": 8.145, "b": 13.077, "c": 4.55}, "sites": [["K", "4c", 0.0895, 0.3172, 0.0005], ["Sn", "2a", 0, 0, 0.5141], ["Br", "4c", 0.1322, 0.7913, 0.5027], ["Br", "4c", 0.2342, 0.0502, 0.9867]], "relaxed_in": "r²SCAN+rVV10", "starting_structure": "a guess, made by putting other elements into another crystal's structure, and relaxing or resizing it with learned potentials"}, "values": {"band_gap_eV": 3.03, "gap_type": "indirect", "valence_top_at": "zone-boundary point k = (0, 0, 0.5)", "conduction_bottom_at": "zone-boundary point k = (0.5, 0.5, 0)", "least_direct_gap_eV": 3.56, "least_direct_gap_at": "zone-boundary point k = (0.5, 0.5, 0)", "band_gap_with_spin_orbit_eV": 2.98, "least_direct_gap_with_spin_orbit_eV": 3.47}, "ground_state": {"method": "r²SCAN+rVV10", "program": "dft", "energy_above_hull_meV_per_atom": 11, "band_gap_eV": 2.53, "band_gap_with_spin_orbit_eV": 2.48, "magnetic_order": "none"}, "notes_on_the_results": {"notes": ["The remaining notes are on the crystal's structure and ground state.", "The crystal's relaxation began in space group P2 with 14 atoms in the primitive cell, and ended within 0.03 Å of the higher symmetry of space group P2_12_12."]}, "run_times": {"this_property": ["HSE06 single point with band energies (14 atoms, 30 k-points, bands at 8 k-points): 14 s on 32 vCPUs (AMD EPYC).", "HSE06 single point (14 atoms, 8 k-points): 30 s on 16 vCPUs (Intel Xeon).", "HSE06+SOC single point (14 atoms, 8 k-points): 31 s on 16 vCPUs (AMD EPYC).", "Together these used 24 vCPU-minutes."]}}